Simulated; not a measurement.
{"formula": "LuIr2", "space_group": "Fd-3m", "property": "relaxed structure and ground state", "method": {"name": "HSEsol", "program": "dft", "in_general": "The crystal is relaxed with density functional theory in a plane-wave PAW code, using HSEsol, a hybrid of PBEsol with a quarter of exact exchange at short range, with spin. DFT starts from a learned potential's guess (PET-MAD or PET-OMat) where that lies near the starting structure, and from the starting structure too where the guess goes far. A few collinear magnetic orders are tried wherever a moment survives, and the relaxation keeps the starting symmetry unless such an order lowers it. All this is at 0 K, for perfectly ordered crystals, without zero-point energy, spin–orbit coupling, a Hubbard U or long-range dispersion forces. Here r²SCAN relaxes each crystal first and searches its magnetic orders. HSEsol then relaxes it again on a coarser k-mesh, and its energy is corrected to the usual mesh by the change that r²SCAN shows between the two. In HSE06, where we tested it, that leaves an error of about 2 meV per atom in an insulator, and up to 20 in a metal. Where both functionals give a crystal no moments and a gap of over 0.15 eV, and r²SCAN shows that the coarser mesh displaces its structure, that is corrected in the same way.", "caveats": ["HSEsol keeps HSE06's screening length, which HSE06's authors chose partly by its agreement with 13 solids' measured band gaps."]}, "notes": ["HSEsol began from r²SCAN's result, and ran on a coarser k-mesh. Its energy is corrected to the usual mesh by the change that r²SCAN shows between the two, which in a metal leaves it uncertain by 5 to 20 meV per atom."], "values": {"volume_Å3_per_atom": 16.91, "density_g_per_cm3": 18.32, "formation_energy_eV_per_atom": -0.86, "band_gap_eV": 0.0, "magnetic_order": "none"}, "structure": {"origin_choice": 2, "cell": {"a": 7.403}, "sites": [["Lu", "8a", 0.125, 0.125, 0.125], ["Ir", "16d", 0.5, 0.5, 0.5]], "relaxed_in": "HSEsol", "starting_structure": "a measured one from the Crystallography Open Database", "before_relaxation": {"space_group": "Fd-3m", "origin_choice": 2, "cell": {"a": 7.453}, "sites": [["Lu", "8a", 0.125, 0.125, 0.125], ["Ir", "16d", 0.5, 0.5, 0.5]]}}, "measured": ["Measured at an unlisted temperature: a = 7.453 Å (Takano et al., Solid State Communications 61, 611, 1987; COD 1522985). The relaxed volume is 2.0% smaller."], "notes_on_the_results": {"notes": ["Relaxed LuIr₂: space group Fd-3m, 6 atoms in the primitive cell, 16.91 Å³ per atom, 18.32 g/cm³", "Neighbours: Lu has 12 Ir at 3.07 Å and 4 Lu at 3.21 Å. Ir has 6 Ir at 2.62 Å and 6 Lu at 3.07 Å [icosahedron].", "Formation energy: −0.860 eV per atom, from hcp Lu (space group P6_3/mmc, ferromagnetic in the lowest state that our search found in HSEsol, unlike the real metal) and fcc Ir (space group Fm-3m).", "Magnetism: no moments. No lower state with moments came from a search in r²SCAN, or from a start with high spins in HSEsol.", "r²SCAN had relaxed the crystal to 17.32 Å³ per atom.", "Band gap (HSEsol): none, so it is a metal."]}, "run_times": {"this_calculation": ["r²SCAN single point, 7 runs (6 atoms): from 3 s (7×7×7 k-mesh, light settings) to 5 s (1,024 k-points) on 4 vCPUs (AMD EPYC), summing to 27 s.", "r²SCAN relaxation (6 atoms, 7×7×7 k-mesh, 4 steps): 4 s on 4 vCPUs (AMD EPYC).", "HSEsol single point, 3 runs (6 atoms, 5×5×5 k-mesh): from 12 s to 1.8 min (spin-polarised) on 16 vCPUs (AMD EPYC), summing to 2.4 min.", "HSEsol relaxation (6 atoms, 5×5×5 k-mesh, 5 steps): 43 s on 16 vCPUs (AMD EPYC).", "Together these used 52 vCPU-minutes."]}}